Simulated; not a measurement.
{"formula": "Hf5TiIn6", "space_group": "Immm", "property": "orbital make-up of the electronic states", "method": {"name": "r²SCAN, with Löwdin's projections of the states", "program": "our DFT code", "known_error": "In our tests on 61 crystals, our DFT code and VASP agreed within 0.05 eV on a centre and 1 point on a share nine times in ten, but another choice of orbitals often changes a share by 10 to 60% of itself, and typically moves a centre by 0.1 eV, or by 0.3 for an early metal's d and 0.7 for a metal's p."}, "notes": ["Our DFT code projects the states on free atoms' orbitals, made orthogonal by Löwdin's method, and our own script averages over energy, so counts and shares are approximate.", "A shell's centre is the mean energy of the middle 80% of its filled states, over all its element's atoms, and its marks are the means around their 10% and 90% points. Its count includes its share of the bonds, so a formally empty shell has one too.", "Energies are from the Fermi level, and states are counted down to −17 eV. A shell may have gaps between its marks, so its centre is a mean and needn't be a level. Weight in a distant band can pull a mark far out, and the centre too.", "Densities of states are of both spins, and are converged to about 5%, except beside narrow peaks and in dips. Those at the Fermi level are averaged over about 0.1 eV, so beside a steep edge they take in its tail.", "The rest of the states lies in shells that aren't named, such as most elements' outer s, or in no orbital, as between the atoms. Most metals' empty p shells aren't projected on, so their neighbours' counts and shares take in part of that weight.", "These states are calculated without spin–orbit coupling, which would split Hf 5d and In 5p.", "The remaining notes are on the crystal's structure and ground state.", "r²SCAN can give a metal moments that are too large, or that the real one lacks, and can choose the wrong order."], "values": {"filled_shells": {"Hf 5d": {"electrons_per_atom": 3.1, "centre_eV": -1.81, "lower_mark_eV": -5.3, "upper_mark_eV": -0.3}, "Ti 3d": {"electrons_per_atom": 2.8, "centre_eV": -1.25, "lower_mark_eV": -3.6, "upper_mark_eV": -0.2}, "In 5s": {"electrons_per_atom": 1.0, "centre_eV": -6.38, "lower_mark_eV": -8.9, "upper_mark_eV": -3.0}, "In 5p": {"electrons_per_atom": 2.3, "centre_eV": -3.19, "lower_mark_eV": -7.2, "upper_mark_eV": -0.9}}, "states_at_the_fermi_level_per_eV_per_atom": 0.59, "mean_states_per_eV_per_atom_in_ranges_from_the_fermi_level": {"−1.5 to 0 eV": 0.69, "−0.3 to 0 eV": 0.64, "0 to 0.3 eV": 0.51, "0 to 1.5 eV": 0.57}, "shares_at_the_fermi_level_percent": {"Hf 5d": 60, "Ti 3d": 17, "In 5p": 15, "In 5s": 2, "the rest": 6}, "states_at_the_fermi_level_per_eV_per_atom_of_its_element": {"Hf 5d": 0.85, "Ti 3d": 1.22, "In 5s": 0.019, "In 5p": 0.18}}, "structure": {"cell": {"a": 4.354, "b": 8.854, "c": 13.068}, "sites": [["Hf", "2a", 0, 0, 0], ["Hf", "4i", 0, 0, 0.3358], ["Hf", "4j", 0.5, 0, 0.1666], ["Ti", "2d", 0.5, 0, 0.5], ["In", "4h", 0, 0.2472, 0.5], ["In", "8l", 0, 0.2515, 0.1655]], "relaxed_in": "r²SCAN", "starting_structure": "a calculated one from the Alexandria database"}, "ground_state": {"method": "r²SCAN", "program": "our DFT code", "energy_above_hull_meV_per_atom": 4, "magnetic_order": "antiferromagnetic"}, "notes_on_the_results": {"notes": ["Within 1.5 eV of the Fermi level the density of states, per eV and atom and averaged over about 0.1 eV, is highest (0.92) at −0.85 eV. Within 1.5 eV of the Fermi level it is lowest (0.46) at −1.40 eV."]}, "run_times": {"this_property": ["Our DFT code, r²SCAN single point with density of states, 2 runs (24 atoms, 600-point k-mesh for the density of states, spin-polarised): 5.2 min (96 k-points) and 7.6 min (288 k-points) on 16 vCPUs (AMD EPYC)."]}}